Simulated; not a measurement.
{"formula": "La2Ir3GaAl4", "space_group": "P-4m2", "property": "plasma frequency and Fermi velocity", "method": {"name": "r²SCAN", "program": "The DFT code and BoltzTraP2 26.3.1", "known_error": "In our tests on 28 metals, its plasma frequencies missed the measured ones by 13% in the median and were mostly too high, most of all in the magnets Fe and FeSn, at 1.7 and 2.6 times the measured."}, "notes": ["BoltzTraP2 interpolated the bands from 276 irreducible k-points. The sums over the Fermi surface are at 300 K, without spin–orbit coupling. The plasma frequency is Drude's, unscreened. All electrons are taken to have one mean free path λ, which isn't calculated. Correlations that make electrons heavier are left out."], "structure": {"cell": {"a": 4.223, "c": 10.754}, "sites": [["La", "2g", 0, 0.5, 0.2509], ["Ir", "1a", 0, 0, 0], ["Ir", "2g", 0, 0.5, 0.6306], ["Ga", "1b", 0.5, 0.5, 0], ["Al", "1c", 0.5, 0.5, 0.5], ["Al", "1d", 0, 0, 0.5], ["Al", "2g", 0, 0.5, 0.8684]], "relaxed_in": "r²SCAN", "starting_structure": "a calculated one from the Alexandria database"}, "values": {"plasma_frequency_eV": 3.93, "rms_fermi_velocity_1e5_m_per_s": 4.09, "resistivity_times_mean_free_path_1e-16_ohm_m2": 13.6, "lowest_plasma_frequency_eV": 2.59, "highest_plasma_frequency_eV": 4.45, "resistivity_times_mean_free_path_along_best_axis_1e-16_ohm_m2": 10.9, "resistivity_times_mean_free_path_along_worst_axis_1e-16_ohm_m2": 27.4}, "ground_state": {"method": "r²SCAN", "program": "dft", "energy_above_hull_meV_per_atom": 105, "magnetic_order": "none"}, "notes_on_the_results": {"notes": ["The plasma frequency is 4.45 eV in the ab plane and 2.59 along c, with a root mean square of 3.93. On their own k-mesh, these sums have 0.68 states per eV and atom at the Fermi level.", "The resistivity times λ is 10.9 × 10⁻¹⁶ Ω m² in the ab plane and 27.4 along c, with a harmonic mean of 13.6."]}, "run_times": {"this_property": ["r²SCAN single point with band energies (10 atoms, 256 k-points, bands at 50 k-points): 23 s on 4 vCPUs (Intel Xeon).", "r²SCAN single point with band energies, 4 runs (10 atoms, 256 k-points): from 11 s (bands at 115 k-points) to 20 s (bands at 320 k-points) on 16 vCPUs (AMD EPYC), summing to 64 s.", "BoltzTraP2, band interpolation and Boltzmann transport, 3 runs (10 atoms, 8 bands): from 5 s (50 irreducible k-points) to 5 s (276 irreducible k-points) on 4 vCPUs (AMD EPYC), summing to 15 s.", "Together these used 20 vCPU-minutes."]}}